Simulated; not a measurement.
{"formula": "Ag3PTe4", "space_group": "Pmn2_1", "property": "piezoelectric response", "method": {"name": "r²SCAN+rVV10, from the Berry phases and stresses of strained cells, the Born charges and the vibrations at Γ, at 0 K, with the response to a field in r²SCAN", "program": "dft", "known_error": "In our tests of r²SCAN on three crystals like wurtzite, d₃₃ was 2 to 20% from the measured one, and a soft crystal's coefficients, or those whose electrons' and atoms' parts largely cancel, can be much further off."}, "notes": ["The coefficients are the independent ones of one domain, in Voigt's notation, with x along a and y in the plane of a and b. e is for a held strain, and d for a free crystal. Both change sign in the inverted crystal.", "The values leave out spin–orbit coupling.", "The remaining notes are on the crystal's structure and ground state.", "The ground state's two gaps alone don't show whether spin–orbit coupling has inverted the bands.", "r²SCAN+rVV10 puts Cu's and Ag's filled d levels too high, so such a compound's gap is typically 0.6 to 1.1 eV too narrow, and can close.", "With spin–orbit coupling a gap in r²SCAN+rVV10 is usually too narrow, unless the bands are inverted, so it needn't be nearer the real one than the gap without."], "caution": "Some of these results are doubtful; see the notes after them.", "structure": {"cell": {"a": 8.651, "b": 7.583, "c": 7.243}, "sites": [["Ag", "2a", 0, 0.1494, 0], ["Ag", "4b", 0.2335, 0.3052, 0.4507], ["P", "2a", 0, 0.819, 0.4723], ["Te", "2a", 0, 0.1173, 0.6102], ["Te", "2a", 0, 0.8065, 0.1286], ["Te", "4b", 0.2344, 0.6547, 0.5783]], "relaxed_in": "r²SCAN+rVV10", "starting_structure": "a calculated one from the Open Quantum Materials Database"}, "values": {"largest_longitudinal_e_C_per_m2": null, "largest_longitudinal_d_pC_per_N": null, "largest_shear_d_pC_per_N": null, "size_of_hydrostatic_d_pC_per_N": null, "largest_longitudinal_g_mV_m_per_N": null, "largest_thickness_coupling_k2_percent": null, "largest_shear_thickness_coupling_k2_percent": null, "largest_clamped_film_e31f_C_per_m2": null, "largest_harvesting_figure_GPa": null, "e_C_per_m2": null, "d_pC_per_N": null}, "ground_state": {"method": "r²SCAN+rVV10", "program": "dft", "energy_above_hull_meV_per_atom": 83, "magnetic_order": "none"}, "notes_on_the_results": {"notes": ["The numbers that follow are only as calculated, and are too unsure to count as results. In r²SCAN+rVV10 the least direct gap is only 0.17 eV, under our limit of 0.3 eV, below which the response to a field may not be converged.", "Piezoelectric stress coefficients, with x along a and y in the plane of a and b: e₁₅ = −0.06, e₂₄ = 0.06, e₃₁ = −0.06, e₃₂ = 0.08 and e₃₃ = −0.37 C/m². Strain coefficients, for a free crystal, as calculated but too unsure to count: d₁₅ = −6.4, d₂₄ = 5.2, d₃₁ = −2.1, d₃₂ = 7.6 and d₃₃ = −8.7 pC/N.", "Elastic constants, with the atoms free and no field: C₁₁ = 57.3, C₁₂ = 35.7, C₁₃ = 24.4, C₂₂ = 60.3, C₂₃ = 34.5, C₃₃ = 67.1, C₄₄ = 12.3, C₅₅ = 9.5 and C₆₆ = 11.2 GPa.", "The longitudinal e is largest in size along c, at −0.37 C/m². Of that, +0.34 comes from the electrons with the atoms held, and −0.71 from the atoms' shifts.", "A plate's most nearly longitudinal thickness vibration has a coupling k² of up to 1.7%, with the plate's normal along c. Along it, the static permittivity with the cell held is 13.8, and the stiffness against stretching is 67 GPa. A shear thickness vibration's k² is up to 1.8%, with the normal along (x, y, z) = (0.00, 0.55, 0.83). Its motion is along (x, y, z) = (0.00, 0.86, −0.51), with an e of 0.18 C/m² in size and a stiffness at zero field of 14.1 GPa. The static permittivity along that normal is 13.9.", "In a film that its substrate holds in the plane, the transverse coefficient e₃₁,f, which is the charge on its faces for a stretch in the plane, is up to 0.27 C/m² in size, with the film's normal along c. With that normal, e₃₁,f is +0.27 C/m² for a stretch along (x, y, z) = (0.00, 1.00, 0.00), against +0.07 for one across that. Of the +0.27, −0.39 comes from the electrons with the atoms held, and +0.66 from the atoms' shifts. The harvesting figure e₃₁,f²/ε is up to 0.60 GPa, with the normal along c, where the film's relative permittivity is 14.0.", "In size, the largest longitudinal d is 8.7 pC/N, along c. The largest voltage coefficient g of a plate with electrodes on its faces, which is d over the free crystal's permittivity, both along its normal, is 68.9 mV m/N, along c. The largest shear coefficient of any cut is 13.6 pC/N in size, with the field along (x, y, z) = (0.00, 0.54, 0.84), and the shear in a plane that contains the field. The hydrostatic coefficient is too unsure to count as a result, since a small error in the forces would change it by more than a quarter. For a field along the polar axis, in whichever sense gives the larger result, the least of the three principal strain coefficients is −7.6 pC/N.", "Those oversensitive figures came out as follows: the hydrostatic coefficient 3.2 pC/N."]}, "run_times": {"this_property": ["r²SCAN+rVV10 finite-difference Γ-point phonons with their ground state (16 atoms, 96 k-points): 8.8 min on 16 vCPUs (AMD EPYC).", "r²SCAN DFPT permittivity and Born charges with their ground state (16 atoms, 96 k-points, further k-points of its own for the field's response): 5.1 min on 16 vCPUs (AMD EPYC).", "r²SCAN+rVV10 single point with Berry-phase polarisation, 7 runs (16 atoms, 252 k-points): 38 to 87 s each on 16 vCPUs, summing to 7.7 min.", "Together these used 5.7 vCPU-hours."]}}